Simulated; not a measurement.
{"formula": "LiSr2La2RuO8", "space_group": "Imm2", "property": "electric field gradients and quadrupole couplings", "method": {"name": "r²SCAN", "program": "dft", "known_error": "In our tests on 74 crystals, none a known magnet or with a U, 83 quadrupole couplings lay typically 10% from the measured ones, but small ones can be far off, and in four salts with nearly degenerate d orbitals Fe's Mössbauer splittings were mostly 1.6 to 3 times too large."}, "notes": ["The gradients are for atoms at rest. Vzz is the tensor's principal value of largest size. A coupling is the size of eQVzz/h, for the isotope's tabulated quadrupole moment Q (Stone, IAEA, INDC(NDS)-0833, 2021). A site's number counts its element's sites in the structure's order.", "The gradients are those of the magnetic state, whose order, uneven filling of the orbitals or slight distortion can give a site a gradient or an asymmetry that the structure's symmetry forbids. Where it makes a site's atoms differ, the largest is given. An NQR line leaves out the hyperfine field of that order, which would split it.", "The remaining notes are on the crystal's structure and ground state.", "r²SCAN can choose the wrong magnetic order, or give one to a crystal that really has none."], "caution": "Some of these results are doubtful; see the notes after them.", "structure": {"cell": {"a": 5.438, "b": 5.456, "c": 25.491}, "sites": [["Li", "2a", 0, 0, 0], ["Li", "2b", 0, 0.5, 0.2403], ["Sr", "2a", 0, 0, 0.1713], ["Sr", "2a", 0, 0, 0.3119], ["Sr", "2b", 0, 0.5, 0.5634], ["Sr", "2b", 0, 0.5, 0.9222], ["La", "2a", 0, 0, 0.6732], ["La", "2a", 0, 0, 0.8136], ["La", "2b", 0, 0.5, 0.0625], ["La", "2b", 0, 0.5, 0.4235], ["Ru", "2a", 0, 0, 0.4922], ["Ru", "2b", 0, 0.5, 0.742], ["O", "2a", 0, 0, 0.0788], ["O", "2a", 0, 0, 0.4134], ["O", "2a", 0, 0, 0.575], ["O", "2a", 0, 0, 0.9003], ["O", "2b", 0, 0.5, 0.1514], ["O", "2b", 0, 0.5, 0.3348], ["O", "2b", 0, 0.5, 0.6632], ["O", "2b", 0, 0.5, 0.8212], ["O", "8e", 0.2424, 0.2464, 0.7417], ["O", "8e", 0.2471, 0.2468, 0.4923]], "relaxed_in": "r²SCAN", "starting_structure": "a calculated one from the Open Quantum Materials Database"}, "values": {"sites": {"Li1": {"Vzz_1e21_V_per_m2": -0.052, "asymmetry": 0.2, "isotope": "7Li", "quadrupole_coupling_size_MHz": 0.05, "highest_NQR_line_MHz": 0.025}, "Li2": {"Vzz_1e21_V_per_m2": 0.087, "asymmetry": 0.42, "isotope": "7Li", "quadrupole_coupling_size_MHz": 0.084, "highest_NQR_line_MHz": 0.043}, "Sr1": {"Vzz_1e21_V_per_m2": -8.18, "asymmetry": 0.3, "isotope": "87Sr", "quadrupole_coupling_size_MHz": 60.3, "highest_NQR_line_MHz": 9.98}, "Sr2": {"Vzz_1e21_V_per_m2": 1.6, "asymmetry": 0.13, "isotope": "87Sr", "quadrupole_coupling_size_MHz": 11.8, "highest_NQR_line_MHz": 1.96}, "Sr3": {"Vzz_1e21_V_per_m2": 3.56, "asymmetry": 0.49, "isotope": "87Sr", "quadrupole_coupling_size_MHz": 26.2, "highest_NQR_line_MHz": 4.29}, "Sr4": {"Vzz_1e21_V_per_m2": 2.04, "asymmetry": 0.59, "isotope": "87Sr", "quadrupole_coupling_size_MHz": 15.0, "highest_NQR_line_MHz": 2.43}, "La1": {"Vzz_1e21_V_per_m2": -8.09, "asymmetry": 0.65, "Vzz_axis": "along c (towards a neighbouring O)", "isotope": "139La", "quadrupole_coupling_size_MHz": 40.3, "highest_NQR_line_MHz": 8.25}, "La2": {"Vzz_1e21_V_per_m2": -20.5, "asymmetry": 0.2, "Vzz_axis": "along c (towards a neighbouring O)", "isotope": "139La", "quadrupole_coupling_size_MHz": 102, "highest_NQR_line_MHz": 21.8}, "La3": {"Vzz_1e21_V_per_m2": -16.6, "asymmetry": 0.51, "Vzz_axis": "along c (towards a neighbouring O)", "isotope": "139La", "quadrupole_coupling_size_MHz": 82.6, "highest_NQR_line_MHz": 17.2}, "La4": {"Vzz_1e21_V_per_m2": -18.9, "asymmetry": 0.19, "Vzz_axis": "along c (towards a neighbouring O)", "isotope": "139La", "quadrupole_coupling_size_MHz": 94.0, "highest_NQR_line_MHz": 20.1}, "Ru1": {"Vzz_1e21_V_per_m2": 18.0, "asymmetry": 0.01, "isotope": "101Ru", "quadrupole_coupling_size_MHz": 200, "highest_NQR_line_MHz": 60.1}, "Ru2": {"Vzz_1e21_V_per_m2": 11.9, "asymmetry": 0.23, "isotope": "101Ru", "quadrupole_coupling_size_MHz": 133, "highest_NQR_line_MHz": 39.4}, "O1": {"Vzz_1e21_V_per_m2": -4.03, "asymmetry": 0.03, "isotope": "17O", "quadrupole_coupling_size_MHz": 2.49, "highest_NQR_line_MHz": 0.748}, "O2": {"Vzz_1e21_V_per_m2": 7.55, "asymmetry": 0.14, "isotope": "17O", "quadrupole_coupling_size_MHz": 4.68, "highest_NQR_line_MHz": 1.4}, "O3": {"Vzz_1e21_V_per_m2": 5.78, "asymmetry": 0.12, "isotope": "17O", "quadrupole_coupling_size_MHz": 3.58, "highest_NQR_line_MHz": 1.07}, "O4": {"Vzz_1e21_V_per_m2": -4.01, "asymmetry": 0.1, "isotope": "17O", "quadrupole_coupling_size_MHz": 2.48, "highest_NQR_line_MHz": 0.743}, "O5": {"Vzz_1e21_V_per_m2": -3.51, "asymmetry": 0.77, "isotope": "17O", "quadrupole_coupling_size_MHz": 2.17, "highest_NQR_line_MHz": 0.597}, "O6": {"Vzz_1e21_V_per_m2": -3.53, "asymmetry": 0.17, "isotope": "17O", "quadrupole_coupling_size_MHz": 2.19, "highest_NQR_line_MHz": 0.652}, "O7": {"Vzz_1e21_V_per_m2": 5.95, "asymmetry": 0.42, "isotope": "17O", "quadrupole_coupling_size_MHz": 3.68, "highest_NQR_line_MHz": 1.07}, "O8": {"Vzz_1e21_V_per_m2": 5.88, "asymmetry": 0.05, "isotope": "17O", "quadrupole_coupling_size_MHz": 3.64, "highest_NQR_line_MHz": 1.09}, "O9": {"Vzz_1e21_V_per_m2": 3.69, "asymmetry": 0.6, "isotope": "17O", "quadrupole_coupling_size_MHz": 2.29, "highest_NQR_line_MHz": 0.646}, "O10": {"Vzz_1e21_V_per_m2": 3.42, "asymmetry": 0.99, "isotope": "17O", "quadrupole_coupling_size_MHz": 2.11, "highest_NQR_line_MHz": 0.56}}}, "ground_state": {"method": "r²SCAN", "program": "dft", "energy_above_hull_meV_per_atom": 23, "magnetic_order": "antiferromagnetic"}, "notes_on_the_results": {"notes": ["Where the asymmetry is near 1, Vzz's sign and axis say little.", "The remaining notes are on the crystal's structure and ground state.", "Another structure of this formula, one from the Materials Project in space group P1, lies 14 meV per atom below the crystal.", "Without a U, the gap in r²SCAN of a compound with moments on an open d shell can be several times too narrow.", "The ground state leaves out spin–orbit coupling, which is strong on Ru, and can change or remove the moments, and with them the order and any gap."]}, "run_times": {"this_property": ["r²SCAN single point with electric field gradients (56 atoms, 64 k-points, spin-polarised): 5.6 min on 16 vCPUs (Intel Xeon)."]}}